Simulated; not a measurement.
{"formula": "Cs4AgI3", "space_group": "Cmmm", "property": "band gap", "method": {"name": "HSE06, without phonons or spin–orbit coupling, but for the values that name the coupling", "program": "dft", "known_error": "In our tests on 80 compounds of Cu or Ag, HSE06 missed the measured gap by 0.35 eV on average, and was usually too narrow."}, "notes": ["The change that spin–orbit coupling makes to the gap is from HSE06 made self-consistent with it.", "Coordinates of k are in the reciprocal axes of the conventional cell."], "values": {"band_gap_eV": 2.66, "gap_type": "indirect, but nearly direct", "valence_top_at": "zone-boundary point k = (0.5, 0.5, 0.5)", "conduction_bottom_at": "zone-boundary point k = (0.5, 0.5, 0)", "least_direct_gap_eV": 2.68, "least_direct_gap_at": "zone-boundary point k = (0, 0, 0.5)", "band_gap_with_spin_orbit_eV": 2.66, "least_direct_gap_with_spin_orbit_eV": 2.68}, "structure": {"cell": {"a": 10.826, "b": 15.268, "c": 5.387}, "sites": [["Cs", "4g", 0.2535, 0, 0], ["Cs", "4j", 0, 0.2522, 0.5], ["Ag", "2c", 0.5, 0, 0.5], ["I", "2d", 0, 0, 0.5], ["I", "4e", 0.25, 0.25, 0]], "relaxed_in": "r²SCAN+rVV10", "starting_structure": "a calculated one from the Alexandria database"}, "ground_state": {"method": "r²SCAN+rVV10", "program": "dft", "energy_above_hull_meV_per_atom": 94, "band_gap_eV": 2.41, "band_gap_with_spin_orbit_eV": 2.4, "magnetic_order": "none"}, "run_times": {"this_property": ["HSE06 single point with band energies, 2 runs (8 atoms): 15 s (12 k-points, bands at 2 k-points) and 30 s (45 k-points, bands at 6 k-points) on 16 vCPUs (Intel Xeon).", "HSE06+SOC single point with band energies (8 atoms, 12 k-points, bands at 2 k-points): 1.7 min on 16 vCPUs (Intel Xeon).", "Together these used 40 vCPU-minutes."]}}